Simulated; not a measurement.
{"formula": "Fr4NpF10", "space_group": "I4/m", "property": "Bader charges", "method": {"name": "r²SCAN+U (U = 1 eV on Np), with Bader's analysis of the density", "program": "our DFT code", "known_error": "In our tests on over 100 crystals, our DFT code's and VASP's mean charges of an element differed by 0.01 e in the median, and by about 0.3 e at most, in perchlorates, where our DFT code's match a calculation with all the electrons."}, "notes": ["Sites are numbered by element in the order of the structure's list, and are given only where an element's atoms differ by 0.05 e or more.", "A Bader charge is not an oxidation state: in a salt it's usually smaller, and in an alloy it also counts how the atoms share the space.", "Our own script averages the atoms' charges, and gives any maximum of the density on a bond between two like atoms of a non-metal or metalloid to those atoms.", "The values leave out spin–orbit coupling.", "The remaining notes are on the crystal's structure and ground state.", "Nearly all the compounds of Fr from which the hull is built are copies of like elements' compounds, so a missing competing phase is likelier than usual.", "The ground state's moments on neptunium are the spins alone, without the orbital moments that spin–orbit coupling brings. The real moments on neptunium, and their order, may be quite different, or they may vanish.", "With spin–orbit coupling a gap in r²SCAN+U is usually too narrow, so it needn't be nearer the real one than the gap without.", "r²SCAN+U can choose the wrong magnetic order, or give one to a crystal that really has none."], "caution": "The crystal's structure or ground state is in some doubt; see the notes after the results.", "values": {"mean_charges_e": {"Fr": 0.94, "Np": 3.2, "F": -0.7}, "charges_of_unlike_sites_e": {"F1": -0.88, "F2": -0.65}, "mean_basin_volumes_Å3": {"Fr": 41.6, "Np": 13.3, "F": 16.4}}, "structure": {"cell": {"a": 10.394, "c": 6.893}, "sites": [["Fr", "8h", 0.1966, 0.4046, 0], ["Np", "2a", 0, 0, 0], ["F", "4d", 0, 0.5, 0.25], ["F", "16i", 0.0783, 0.1473, 0.1776]], "relaxed_in": "r²SCAN+U (U = 1 eV on Np)", "starting_structure": "a guess, made by putting other elements into another crystal's structure, with its cell estimated from like compounds, by learned potentials and a fit to DFT's volumes"}, "ground_state": {"method": "r²SCAN+U", "program": "our DFT code", "energy_above_hull_meV_per_atom": 0, "magnetic_order": "ferromagnetic", "kind_of_order_is_decided_in_this_method": false}, "notes_on_the_results": {"notes": ["The basins leave out 8% of the cell, where the density is under 0.001 electrons per bohr³.", "The remaining notes are on the crystal's structure and ground state.", "The magnetic order is undecided, since the lowest states are too close to rank with confidence."]}, "run_times": {"this_property": ["Our DFT code, r²SCAN+U single point with Bader charges (15 atoms, 108 k-points, spin-polarised): 39 s on 16 vCPUs (Intel Xeon)."]}}